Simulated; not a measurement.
{"formula": "CsGaBiH", "space_group": "P3m1", "property": "relaxed structure and formation energy", "method": {"name": "r²SCAN+rVV10", "program": "our DFT code"}, "notes": ["A learned potential took the relaxation's first steps, and DFT finished it. No distortion of lower symmetry was looked for, except any that an order of spins or orbitals brings, so the crystal may be unstable against one.", "The hull is built from a list of measured and predicted phases of these elements, in the same method. Most of those were relaxed by a learned potential and then loosely by DFT, which in a few left the potential's cell as it was.", "Without spin–orbit coupling, which lowers free atoms of Tl, Pb, Bi and Po, the cohesive energy is too high.", "The formation energy leaves out zero-point energy, which matters with so much hydrogen.", "The formation energy is relative to bcc Cs, α-Ga, rhombohedral Bi and H₂ molecules.", "Our list of phases has no other structure of this formula, so none was compared.", "Without spin–orbit coupling, the gap in r²SCAN+rVV10 of a compound of Pb, Bi or Po can be far wider than the real one, as it is in PbTe and Bi₂Te₃.", "With spin–orbit coupling a gap in r²SCAN+rVV10 is usually too narrow, so it needn't be nearer the real one than the gap without."], "caution": "Some of these results are doubtful; see the notes after them.", "structure": {"cell": {"a": 4.538, "c": 6.562}, "sites": [["Cs", "1a", 0, 0, 0], ["Ga", "1b", "1/3", "2/3", 0.4065], ["Bi", "1c", "2/3", "1/3", 0.5492], ["H", "1b", "1/3", "2/3", 0.1589]], "relaxed_in": "r²SCAN+rVV10", "before_relaxation": {"source": "a calculated one from the Alexandria database", "space_group": "P3m1", "cell": {"a": 4.618, "c": 6.739}, "sites": [["Cs", "1a", 0, 0, 0], ["Ga", "1b", "1/3", "2/3", 0.4023], ["Bi", "1c", "2/3", "1/3", 0.5447], ["H", "1b", "1/3", "2/3", 0.1564]]}}, "values": {"formation_energy_eV_per_atom": -0.364, "energy_above_hull_meV_per_atom": 0, "cohesive_energy_eV_per_atom": 2.54, "band_gap_eV": 0.11, "gap_is_direct": true, "least_direct_gap_eV": 0.11, "density_g_per_cm3": 5.85, "volume_Å3_per_atom": 29.26, "magnetic_order": "none", "formation_energy_with_spin_orbit_eV_per_atom": -0.351, "band_gap_with_spin_orbit_eV": 0.0, "states_at_fermi_level_with_spin_orbit_per_eV_per_atom": 0.006, "dimensions_of_bonding": 3, "is_polar": true, "nearest_neighbours_Å": {"Ga–H": 1.62, "Ga–Bi": 2.78, "Cs–H": 2.82}, "neighbours": {"Cs": "3 H at 2.82 Å, 3 Ga at 3.74 Å and 3 Bi at 3.95 Å [3 more Bi at 4.46 Å]", "Ga": "1 H at 1.62 Å, 3 Bi at 2.78 Å and 3 Cs at 3.74 Å", "Bi": "3 Ga at 2.78 Å and 3 Cs at 3.95 Å [3 more Cs at 4.46 Å]", "H": "1 Ga at 1.62 Å and 3 Cs at 2.82 Å [HGaCs₃ tetrahedron]"}, "lowest_mixture_of_other_formulas": [{"formula": "Cs2GaBiH2", "space_group": "Imm2", "share_of_atoms": 0.529, "formation_energy_eV_per_atom": -0.447, "structure_is_from": "our own calculations"}, {"formula": "CsGaBi4", "space_group": "Pnma", "share_of_atoms": 0.243, "formation_energy_eV_per_atom": -0.238, "structure_is_by_analogy": true}, {"formula": "CsGa7", "space_group": "R-3m", "share_of_atoms": 0.118, "formation_energy_eV_per_atom": -0.165, "structure_is_from": "the Materials Project"}, {"formula": "CsGaH4", "space_group": "Pnma", "share_of_atoms": 0.11, "formation_energy_eV_per_atom": -0.284, "structure_is_from": "the Materials Project"}], "energy_above_that_mixture_meV_per_atom": -19}, "notes_on_the_results": {"notes": ["The values with spin–orbit coupling rest on a further run, with no atom moved. All the others leave it out. In our tests on six compounds, our DFT code and VASP differed by 0.01 eV per atom on average in the coupling's effect on the formation energy. The states at the Fermi level that it has with the coupling are averaged over about 0.1 eV, and the mesh of k-points doesn't resolve so few. The states vary steeply with energy near the Fermi level, so their average can be far from the density at that level itself.", "With a gap as narrow as this crystal's, r²SCAN+rVV10 can put the wrong valley lowest, as it does in Ge.", "The relaxed crystal is itself among the listed phases, one from Alexandria.", "No moments survive from a start with parallel spins.", "The band gap is direct, at A.", "With spin–orbit coupling it has no gap, as the valence and conduction bands touch."], "on_the_method": {"known_error": "On compounds with a large volume per atom in our tests, it missed measured formation enthalpies by 0.06 eV per atom and volumes by 1.7% on average. Its competing phases and elements may have used any of our builds. Put on one zero, their energies agreed within 0.13 meV per atom in nine of ten, but about one magnetic run in fifty ended in another state."}}, "run_times": {"relaxation_and_ground_state": ["The learned potential PET-MAD, first guess at the structure, which DFT may not use (4 atoms): 12 s on 4 vCPUs (AMD EPYC).", "Our DFT code, r²SCAN+rVV10 single point, 5 runs (4 atoms): from 3 s (144 k-points, light settings) to 8 s (384 k-points) on 4 vCPUs (Intel Xeon), summing to 28 s.", "Our DFT code, r²SCAN+rVV10 relaxation (4 atoms, 384 k-points, 6 steps): 13 s on 4 vCPUs (Intel Xeon).", "Our DFT code, r²SCAN+rVV10 single point with band energies, 2 runs (4 atoms, 240 k-points): 6 s (bands at 3 k-points) and 12 s (bands at 141 k-points) on 4 vCPUs (Intel Xeon).", "Our DFT code, r²SCAN+rVV10+SOC single point with band energies (4 atoms, 144 k-points, bands at 6 k-points): 10 s on 4 vCPUs (Intel Xeon).", "Our DFT code, r²SCAN+rVV10+SOC single point with band energies (4 atoms, 144 k-points, with a search for the band edges over many further k-points): 4 s on 16 vCPUs (AMD EPYC).", "Our DFT code, r²SCAN+rVV10+SOC single point with density of states (4 atoms, 1,521 k-points): 24 s on 16 vCPUs (AMD EPYC).", "Together these used 13 vCPU-minutes."]}}